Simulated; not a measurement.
{"formula": "AcCoRhO6", "space_group": "P312", "property": "electric field gradients and quadrupole couplings", "method": {"name": "r²SCAN+U (U = 2.3 eV on Co)", "program": "dft", "known_error": "In our tests on 74 crystals, none a known magnet or with a U, 83 quadrupole couplings lay typically 10% from the measured ones, but small ones can be far off, and in four salts with nearly degenerate d orbitals Fe's Mössbauer splittings were mostly 1.6 to 3 times too large."}, "notes": ["The gradients are for atoms at rest. Vzz is the tensor's principal value of largest size. A coupling is the size of eQVzz/h, for the isotope's tabulated quadrupole moment Q (Stone, IAEA, INDC(NDS)-0833, 2021).", "We haven't compared a gradient at Ac with measurement, so the known error doesn't cover it.", "The gradients are those of the magnetic state, whose order, uneven filling of the orbitals or slight distortion can give a site a gradient or an asymmetry that the structure's symmetry forbids. Where it makes a site's atoms differ, the largest is given. An NQR line leaves out the hyperfine field of that order, which would split it.", "The values leave out spin–orbit coupling.", "The remaining notes are on the crystal's structure and ground state.", "The magnetic orders were compared without spin–orbit coupling, which is strong on Rh, and can change which is lowest.", "r²SCAN+U can choose the wrong magnetic order, or give one to a crystal that really has none."], "caution": "Some of these results are doubtful; see the notes after them.", "values": {"sites": {"Co": {"Vzz_1e21_V_per_m2": 0.186, "asymmetry": 0.0, "Vzz_axis": "along c", "isotope": "59Co", "quadrupole_coupling_size_MHz": 1.89, "highest_NQR_line_MHz": 0.405}, "Rh": {"Vzz_1e21_V_per_m2": 4.66, "asymmetry": 0.0}, "Ac": {"Vzz_1e21_V_per_m2": -25.4, "asymmetry": 0.0}, "O": {"Vzz_1e21_V_per_m2": 5.28, "asymmetry": 0.83, "isotope": "17O", "quadrupole_coupling_size_MHz": 3.27, "highest_NQR_line_MHz": 0.889}}}, "structure": {"cell": {"a": 5.053, "c": 5.357}, "sites": [["Co", "1a", 0, 0, 0], ["Rh", "1c", "1/3", "2/3", 0], ["Ac", "1f", "2/3", "1/3", 0.5], ["O", "6l", 0.0412, 0.3262, 0.8021]], "relaxed_in": "r²SCAN+U (U = 2.3 eV on Co)", "starting_structure": "a calculated one from the Alexandria database"}, "ground_state": {"method": "r²SCAN+U", "program": "dft", "energy_above_hull_meV_per_atom": 73, "magnetic_order": "antiferromagnetic"}, "notes_on_the_results": {"notes": ["By Löwdin's projections, Co's d orbitals hold 7.21 electrons, and dxy + dx²−y² − (dxz + dyz)/2 − dz² is +0.01, with z along the axis of Vzz. These counts move charge from anions to cations, so they compare only between sites with like neighbours, and to about 0.03 electron. A positive imbalance makes Vzz more positive, but uneven p orbitals, which aren't counted, often outweigh it.", "Where the asymmetry is near 1, Vzz's sign and axis say little.", "The remaining notes are on the crystal's structure and ground state.", "The crystal has moments on Rh, which has no U, and in our tests on such compounds so narrow a gap in r²SCAN+U was typically a seventh of HSE06's."]}, "run_times": {"this_property": ["r²SCAN+U single point with electric field gradients (18 atoms, 500 k-points, spin-polarised): 29 s on 16 vCPUs (Intel Xeon).", "r²SCAN+U single point (18 atoms, 500 k-points, spin-polarised): 96 s on 16 vCPUs (Intel Xeon).", "Together these used 33 vCPU-minutes."]}}